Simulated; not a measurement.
{"material": "amorphous Ga₀.₈Sn₀.₂O₁.₆ on GaN", "family": "amorphous insulators on GaN and silicon carbide", "design": {"channel": "GaN", "host": "Ga", "guest": "Sn", "share": 0.2, "nitrogen": 0}, "what": "one periodic stack of amorphous Ga₀.₈Sn₀.₂O₁.₆ and GaN(0001), with two interfaces", "formula": "Ga160Sn10H18N120O89", "method": "Quenched from the melt with the learned potential PET-MAD, and partly relaxed in r²SCAN with the channel's inner planes held. The barriers use this stack's line-up, HSE06 edges for the channel, and dielectric-dependent PBE0 edges for the vibrating glass. The channel is two mirrored halves, whose backs are capped with hydrogen and face each other across a gap.", "check_against_measurements": {"summary": "Barriers for holes were compared with 18 photoemission values from three groups, mostly of simple oxides on GaN. A change of insulator within one group's values was 0.63 eV off, against 1.03 eV for predicting no change, but among the metal oxides alone it was hardly better than predicting no change. Barriers for electrons failed the same check (1.6 eV off, no better than no change), and oxynitrides, the interface's own dipole and the other properties are unchecked.", "properties": {"barrier for holes": {"bar": "missed, with an error in a change of 0.63 eV, where 0.5 was allowed and predicting no change gives 1.03", "least_change_taken_as_resolved": "0.65 eV"}}, "failed": {"barrier for electrons": "an error in a change of 1.63 eV, against a bar of 0.50 and 1.60 for predicting no change"}}, "known_limit": "Against 12 measured cases on GaN and SiC, ten of this method's conduction edges were within about 0.8 eV, as often high as low. MgO's was about 3 eV too low, and that of an oxide of Al and Ti 1.5 eV too high. So a change in the barrier for electrons between insulators was no better than predicting none.", "caveats": ["By our own rule, a cell is partly crystallised if its cations' strongest Bragg peak is over half a perfect crystal's. Glassy ones have 0.15 to 0.4 of it, and some lie between.", "The hybrid's gaps of these glasses can miss those of real films by about 2 eV either way. Silica's is 9.9 eV against a measured 8.9 (Afanas'ev and Stesmans, 2000), and MgO's barriers on GaN are 2.3 eV for holes and 0.1 for electrons, against a measured 1.2 and 2.8 (Supardan and colleagues, 2019)."], "against_photoemission": "This very pair wasn't compared. In the check's Ga₂O₃ on GaN, the insulator's conduction edge over the channel's valence edge is 0.38 eV below one group's measured value, and the barrier for holes is within 0.1 eV of one group's measured value. This design may miss by another amount.", "quench_ps": 14.4, "partly_crystallised": false, "strongest_bragg_peak_of_the_cations": 0.244, "barriers_ev": {"electrons": -0.097, "holes": 1.095}, "r2scan_gap_at_one_k_point_ev": 2.084, "largest_force_left_ev_angstrom": 0.092, "structure_from_learned_potential": {"lattice_angstrom": [[9.567, 5.524, 0.0], [-9.567, 5.524, 0.0], [0.0, 0.0, 47.125]], "sites_fractional": [["Ga", 0.9986, 0.4926, 0.5931], ["Ga", 0.1662, 0.8277, 0.5962], ["Ga", 0.0017, 0.9963, 0.5944], ["Ga", 0.1671, 0.329, 0.5932], ["Ga", 0.3357, 0.6624, 0.5956], ["Ga", 0.334, 0.16, 0.5958], ["Ga", 0.4968, 0.4897, 0.5962], ["Ga", 0.665, 0.8285, 0.5945], ["Ga", 0.4971, 0.9901, 0.5959], ["Ga", 0.6637, 0.3253, 0.594], ["Ga", 0.8357, 0.6585, 0.5955], ["Ga", 0.834, 0.1622, 0.5952], ["N", 0.1678, 0.6625, 0.5824], ["N", 0.3323, 0.9941, 0.582], ["N", 0.169, 0.1618, 0.5816], ["N", 0.3349, 0.4964, 0.5813], ["N", 0.4992, 0.8275, 0.5808], ["N", 0.4972, 0.3259, 0.5813], ["N", 0.6664, 0.659, 0.5834], ["N", 0.8341, 0.9951, 0.5816], ["N", 0.6645, 0.1578, 0.5823], ["N", 0.8307, 0.4925, 0.5805], ["N", 0.9996, 0.8278, 0.5819], ["N", 0.9994, 0.326, 0.5803], ["Ga", 0.1675, 0.6667, 0.5406], ["Ga", 0.3333, 0.9993, 0.5407], ["Ga", 0.1674, 0.1659, 0.5402], ["Ga", 0.3341, 0.5002, 0.5402], ["Ga", 0.4997, 0.8327, 0.5401], ["Ga", 0.4993, 0.3325, 0.5402], ["Ga", 0.6665, 0.6653, 0.541], ["Ga", 0.8335, 0.9997, 0.5403], ["Ga", 0.6663, 0.1651, 0.5406], ["Ga", 0.8328, 0.4992, 0.5398], ["Ga", 0.0001, 0.8324, 0.5405], ["Ga", 0.9997, 0.3321, 0.5396], ["N", 0.0, 0.5, 0.5267], ["N", 0.1667, 0.8333, 0.5267], ["N", 0.0, 0.0, 0.5267], ["N", 0.1667, 0.3333, 0.5267], ["N", 0.3333, 0.6667, 0.5267], ["N", 0.3333, 0.1667, 0.5267], ["N", 0.5, 0.5, 0.5267], ["N", 0.6667, 0.8333, 0.5267], ["N", 0.5, 0.0, 0.5267], ["N", 0.6667, 0.3333, 0.5267], ["N", 0.8333, 0.6667, 0.5267], ["N", 0.8333, 0.1667, 0.5267], ["Ga", 0.0, 0.5, 0.4852], ["Ga", 0.1667, 0.8333, 0.4852], ["Ga", 0.0, 0.0, 0.4852], ["Ga", 0.1667, 0.3333, 0.4852], ["Ga", 0.3333, 0.6667, 0.4852], ["Ga", 0.3333, 0.1667, 0.4852], ["Ga", 0.5, 0.5, 0.4852], ["Ga", 0.6667, 0.8333, 0.4852], ["Ga", 0.5, 0.0, 0.4852], ["Ga", 0.6667, 0.3333, 0.4852], ["Ga", 0.8333, 0.6667, 0.4852], ["Ga", 0.8333, 0.1667, 0.4852], ["N", 0.1667, 0.6667, 0.4716], ["N", 0.3333, 1.0, 0.4716], ["N", 0.1667, 0.1667, 0.4716], ["N", 0.3333, 0.5, 0.4716], ["N", 0.5, 0.8333, 0.4716], ["N", 0.5, 0.3333, 0.4716], ["N", 0.6667, 0.6667, 0.4716], ["N", 0.8333, 1.0, 0.4716], ["N", 0.6667, 0.1667, 0.4716], ["N", 0.8333, 0.5, 0.4716], ["N", 0.0, 0.8333, 0.4716], ["N", 1.0, 0.3333, 0.4716], ["Ga", 0.1667, 0.6667, 0.43], ["Ga", 0.3333, 1.0, 0.43], ["Ga", 0.1667, 0.1667, 0.43], ["Ga", 0.3333, 0.5, 0.43], ["Ga", 0.5, 0.8333, 0.43], ["Ga", 0.5, 0.3333, 0.43], ["Ga", 0.6667, 0.6667, 0.43], ["Ga", 0.8333, 1.0, 0.43], ["Ga", 0.6667, 0.1667, 0.43], ["Ga", 0.8333, 0.5, 0.43], ["Ga", 0.0, 0.8333, 0.43], ["Ga", 1.0, 0.3333, 0.43], ["N", 0.0, 0.5, 0.4165], ["N", 0.1667, 0.8333, 0.4165], ["N", 0.0, 0.0, 0.4165], ["N", 0.1667, 0.3333, 0.4165], ["N", 0.3333, 0.6667, 0.4165], ["N", 0.3333, 0.1667, 0.4165], ["N", 0.5, 0.5, 0.4165], ["N", 0.6667, 0.8333, 0.4165], ["N", 0.5, 0.0, 0.4165], ["N", 0.6667, 0.3333, 0.4165], ["N", 0.8333, 0.6667, 0.4165], ["N", 0.8333, 0.1667, 0.4165], ["Ga", 0.0, 0.5, 0.3749], ["Ga", 0.1667, 0.8333, 0.3749], ["Ga", 0.0, 0.0, 0.3749], ["Ga", 0.1667, 0.3333, 0.3749], ["Ga", 0.3333, 0.6667, 0.3749], ["Ga", 0.3333, 0.1667, 0.3749], ["Ga", 0.5, 0.5, 0.3749], ["Ga", 0.6667, 0.8333, 0.3749], ["Ga", 0.5, 0.0, 0.3749], ["Ga", 0.6667, 0.3333, 0.3749], ["Ga", 0.8333, 0.6667, 0.3749], ["Ga", 0.8333, 0.1667, 0.3749], ["N", 0.1667, 0.6667, 0.3614], ["N", 0.3333, 1.0, 0.3614], ["N", 0.1667, 0.1667, 0.3614], ["N", 0.3333, 0.5, 0.3614], ["N", 0.5, 0.8333, 0.3614], ["N", 0.5, 0.3333, 0.3614], ["N", 0.6667, 0.6667, 0.3614], ["N", 0.8333, 1.0, 0.3614], ["N", 0.6667, 0.1667, 0.3614], ["N", 0.8333, 0.5, 0.3614], ["N", 0.0, 0.8333, 0.3614], ["N", 1.0, 0.3333, 0.3614], ["H", 0.3333, 1.0, 0.3397], ["H", 0.1667, 0.1667, 0.3397], ["H", 0.3333, 0.5, 0.3397], ["H", 0.5, 0.8333, 0.3397], ["H", 0.6667, 0.6667, 0.3397], ["H", 0.6667, 0.1667, 0.3397], ["H", 0.8333, 0.5, 0.3397], ["H", 0.0, 0.8333, 0.3397], ["H", 1.0, 0.3333, 0.3397], ["Ga", 0.0031, 0.5019, 0.9978], ["Ga", 0.1657, 0.8323, 0.0], ["Ga", 0.9954, 0.0016, 0.9992], ["Ga", 0.1649, 0.3344, 0.9984], ["Ga", 0.3327, 0.6665, 0.9992], ["Ga", 0.3315, 0.1633, 0.0002], ["Ga", 0.4995, 0.4984, 0.0018], ["Ga", 0.6647, 0.8301, 0.0019], ["Ga", 0.4956, 0.0007, 0.9963], ["Ga", 0.6655, 0.338, 0.001], ["Ga", 0.8364, 0.6679, 0.0013], ["Ga", 0.8301, 0.1721, 0.9981], ["N", 0.1671, 0.6665, 0.0134], ["N", 0.3322, 0.9961, 0.0134], ["N", 0.1643, 0.1675, 0.0126], ["N", 0.3325, 0.5, 0.0131], ["N", 0.4982, 0.8358, 0.0127], ["N", 0.4974, 0.3326, 0.0149], ["N", 0.6676, 0.6644, 0.0148], ["N", 0.8292, 0.0037, 0.0127], ["N", 0.6614, 0.1659, 0.0121], ["N", 0.8375, 0.5016, 0.0135], ["N", 0.001, 0.8372, 0.0138], ["N", 0.9985, 0.3335, 0.0129], ["Ga", 0.1664, 0.6663, 0.0546], ["Ga", 0.3338, 0.9992, 0.0546], ["Ga", 0.1664, 0.1671, 0.0543], ["Ga", 0.3327, 0.5, 0.0548], ["Ga", 0.499, 0.8342, 0.0544], ["Ga", 0.4997, 0.333, 0.0555], ["Ga", 0.667, 0.6661, 0.0557], ["Ga", 0.8334, 0.0014, 0.0546], ["Ga", 0.6656, 0.1656, 0.0541], ["Ga", 0.8347, 0.5002, 0.0549], ["Ga", 0.0007, 0.8343, 0.055], ["Ga", 0.9999, 0.3335, 0.0543], ["N", 0.0, 0.5, 0.0687], ["N", 0.1667, 0.8333, 0.0687], ["N", 0.0, 0.0, 0.0687], ["N", 0.1667, 0.3333, 0.0687], ["N", 0.3333, 0.6667, 0.0687], ["N", 0.3333, 0.1667, 0.0687], ["N", 0.5, 0.5, 0.0687], ["N", 0.6667, 0.8333, 0.0687], ["N", 0.5, 0.0, 0.0687], ["N", 0.6667, 0.3333, 0.0687], ["N", 0.8333, 0.6667, 0.0687], ["N", 0.8333, 0.1667, 0.0687], ["Ga", 0.0, 0.5, 0.1102], ["Ga", 0.1667, 0.8333, 0.1102], ["Ga", 0.0, 0.0, 0.1102], ["Ga", 0.1667, 0.3333, 0.1102], ["Ga", 0.3333, 0.6667, 0.1102], ["Ga", 0.3333, 0.1667, 0.1102], ["Ga", 0.5, 0.5, 0.1102], ["Ga", 0.6667, 0.8333, 0.1102], ["Ga", 0.5, 0.0, 0.1102], ["Ga", 0.6667, 0.3333, 0.1102], ["Ga", 0.8333, 0.6667, 0.1102], ["Ga", 0.8333, 0.1667, 0.1102], ["N", 0.1667, 0.6667, 0.1238], ["N", 0.3333, 1.0, 0.1238], ["N", 0.1667, 0.1667, 0.1238], ["N", 0.3333, 0.5, 0.1238], ["N", 0.5, 0.8333, 0.1238], ["N", 0.5, 0.3333, 0.1238], ["N", 0.6667, 0.6667, 0.1238], ["N", 0.8333, 1.0, 0.1238], ["N", 0.6667, 0.1667, 0.1238], ["N", 0.8333, 0.5, 0.1238], ["N", 0.0, 0.8333, 0.1238], ["N", 1.0, 0.3333, 0.1238], ["Ga", 0.1667, 0.6667, 0.1653], ["Ga", 0.3333, 1.0, 0.1653], ["Ga", 0.1667, 0.1667, 0.1653], ["Ga", 0.3333, 0.5, 0.1653], ["Ga", 0.5, 0.8333, 0.1653], ["Ga", 0.5, 0.3333, 0.1653], ["Ga", 0.6667, 0.6667, 0.1653], ["Ga", 0.8333, 1.0, 0.1653], ["Ga", 0.6667, 0.1667, 0.1653], ["Ga", 0.8333, 0.5, 0.1653], ["Ga", 0.0, 0.8333, 0.1653], ["Ga", 1.0, 0.3333, 0.1653], ["N", 0.0, 0.5, 0.1789], ["N", 0.1667, 0.8333, 0.1789], ["N", 0.0, 0.0, 0.1789], ["N", 0.1667, 0.3333, 0.1789], ["N", 0.3333, 0.6667, 0.1789], ["N", 0.3333, 0.1667, 0.1789], ["N", 0.5, 0.5, 0.1789], ["N", 0.6667, 0.8333, 0.1789], ["N", 0.5, 0.0, 0.1789], ["N", 0.6667, 0.3333, 0.1789], ["N", 0.8333, 0.6667, 0.1789], ["N", 0.8333, 0.1667, 0.1789], ["Ga", 0.0, 0.5, 0.2204], ["Ga", 0.1667, 0.8333, 0.2204], ["Ga", 0.0, 0.0, 0.2204], ["Ga", 0.1667, 0.3333, 0.2204], ["Ga", 0.3333, 0.6667, 0.2204], ["Ga", 0.3333, 0.1667, 0.2204], ["Ga", 0.5, 0.5, 0.2204], ["Ga", 0.6667, 0.8333, 0.2204], ["Ga", 0.5, 0.0, 0.2204], ["Ga", 0.6667, 0.3333, 0.2204], ["Ga", 0.8333, 0.6667, 0.2204], ["Ga", 0.8333, 0.1667, 0.2204], ["N", 0.1667, 0.6667, 0.234], ["N", 0.3333, 1.0, 0.234], ["N", 0.1667, 0.1667, 0.234], ["N", 0.3333, 0.5, 0.234], ["N", 0.5, 0.8333, 0.234], ["N", 0.5, 0.3333, 0.234], ["N", 0.6667, 0.6667, 0.234], ["N", 0.8333, 1.0, 0.234], ["N", 0.6667, 0.1667, 0.234], ["N", 0.8333, 0.5, 0.234], ["N", 0.0, 0.8333, 0.234], ["N", 1.0, 0.3333, 0.234], ["H", 0.3333, 1.0, 0.2557], ["H", 0.1667, 0.1667, 0.2557], ["H", 0.3333, 0.5, 0.2557], ["H", 0.5, 0.8333, 0.2557], ["H", 0.6667, 0.6667, 0.2557], ["H", 0.6667, 0.1667, 0.2557], ["H", 0.8333, 0.5, 0.2557], ["H", 0.0, 0.8333, 0.2557], ["H", 1.0, 0.3333, 0.2557], ["O", 0.8661, 0.357, 0.9132], ["Ga", 0.8117, 0.4652, 0.6513], ["O", 0.9944, 0.2967, 0.8213], ["Ga", 0.7438, 0.5779, 0.7413], ["O", 0.4883, 0.6701, 0.8007], ["Ga", 0.0009, 0.8303, 0.9437], ["O", 0.0029, 0.1577, 0.6754], ["Ga", 0.338, 0.4921, 0.6528], ["O", 0.0255, 0.7072, 0.9124], ["O", 0.6337, 0.7807, 0.964], ["O", 0.766, 0.4749, 0.8737], ["Ga", 0.4816, 0.7351, 0.8371], ["Ga", 0.8839, 0.0053, 0.9271], ["O", 0.3344, 0.1473, 0.6364], ["Ga", 0.1567, 0.1333, 0.6594], ["Ga", 0.1512, 0.6674, 0.9369], ["Ga", 0.7197, 0.2659, 0.9383], ["O", 0.6461, 0.0507, 0.8055], ["O", 0.6648, 0.3629, 0.9624], ["Ga", 0.9137, 0.1008, 0.7342], ["O", 0.4981, 0.0009, 0.883], ["O", 0.167, 0.5034, 0.9151], ["Sn", 0.8253, 0.9884, 0.6578], ["O", 0.1609, 0.8356, 0.6356], ["Ga", 0.9485, 0.6911, 0.7915], ["Ga", 0.3496, 0.6713, 0.7767], ["O", 0.5016, 0.1435, 0.6802], ["Ga", 0.3442, 0.8366, 0.7263], ["Ga", 0.3402, 0.8247, 0.8751], ["O", 0.7051, 0.6335, 0.9092], ["O", 0.0232, 0.4882, 0.8574], ["O", 0.6507, 0.9564, 0.6804], ["Ga", 0.0187, 0.4768, 0.8148], ["O", 0.9097, 0.3041, 0.7691], ["O", 0.1954, 0.45, 0.6803], ["Sn", 0.3042, 0.2401, 0.8832], ["O", 0.5524, 0.221, 0.9192], ["O", 0.8494, 0.1615, 0.6346], ["O", 0.4719, 0.4411, 0.8725], ["O", 0.1917, 0.5065, 0.7848], ["Ga", 0.3159, 0.4837, 0.9368], ["O", 0.4082, 0.0645, 0.8084], ["Ga", 0.48, 0.6189, 0.7194], ["O", 0.6994, 0.9334, 0.9173], ["O", 0.5096, 0.0029, 0.7362], ["O", 0.857, 0.0239, 0.7687], ["O", 0.007, 0.9972, 0.6341], ["Sn", 0.852, 0.1326, 0.8005], ["Ga", 0.4142, 0.033, 0.9178], ["Ga", 0.4998, 0.3116, 0.6582], ["O", 0.663, 0.4749, 0.6743], ["O", 0.1628, 0.3541, 0.9593], ["Sn", 0.9835, 0.1695, 0.8649], ["O", 0.3684, 0.8429, 0.6854], ["Ga", 0.6672, 0.3759, 0.7976], ["O", 0.361, 0.655, 0.6344], ["Sn", 0.5431, 0.0902, 0.843], ["O", 0.3332, 0.6648, 0.9593], ["Ga", 0.0881, 0.418, 0.7535], ["O", 0.9252, 0.7159, 0.7518], ["O", 0.8622, 0.4932, 0.7977], ["O", 0.8027, 0.7282, 0.8054], ["Sn", 0.0415, 0.8638, 0.7214], ["O", 0.6305, 0.5033, 0.7709], ["O", 0.8343, 0.2089, 0.9589], ["O", 0.4654, 0.4495, 0.6349], ["O", 0.6789, 0.2889, 0.8339], ["Ga", 0.495, 0.8157, 0.657], ["O", 0.9554, 0.9774, 0.7168], ["O", 0.1046, 0.5574, 0.73], ["O", 0.082, 0.2718, 0.7321], ["O", 0.8705, 0.6444, 0.6339], ["Ga", 0.1756, 0.4953, 0.8757], ["O", 0.5059, 0.49, 0.9615], ["O", 0.8365, 0.6834, 0.9618], ["O", 0.5039, 0.9893, 0.9555], ["Ga", 0.5599, 0.6197, 0.8861], ["O", 0.409, 0.7147, 0.7385], ["Sn", 0.0107, 0.3352, 0.6572], ["O", 0.1446, 0.813, 0.9607], ["Sn", 0.3306, 0.9761, 0.6609], ["O", 0.353, 0.8408, 0.7801], ["Ga", 0.6154, 0.6036, 0.8014], ["O", 0.668, 0.6602, 0.7189], ["Ga", 0.6052, 0.0726, 0.7017], ["Ga", 0.2317, 0.3415, 0.7073], ["Ga", 0.5099, 0.0358, 0.7773], ["Ga", 0.4778, 0.3098, 0.9446], ["O", 0.977, 0.7007, 0.6923], ["Ga", 0.9212, 0.8711, 0.8294], ["Ga", 0.0055, 0.3405, 0.936], ["O", 0.3696, 0.4455, 0.7313], ["O", 0.4985, 0.6441, 0.6785], ["Ga", 0.675, 0.6453, 0.6791], ["O", 0.2617, 0.0462, 0.9054], ["O", 0.8302, 0.8115, 0.6691], ["O", 0.8946, 0.0229, 0.8321], ["O", 0.3577, 0.1526, 0.9632], ["O", 0.4418, 0.2019, 0.8609], ["O", 0.9704, 0.9783, 0.9607], ["O", 0.182, 0.3366, 0.8683], ["Ga", 0.1018, 0.9206, 0.8832], ["O", 0.4608, 0.947, 0.634], ["O", 0.2118, 0.8649, 0.8588], ["Ga", 0.8461, 0.3597, 0.8735], ["O", 0.0255, 0.5088, 0.9589], ["O", 0.3311, 0.6543, 0.8642], ["O", 0.9703, 0.4588, 0.6309], ["O", 0.4669, 0.639, 0.9169], ["O", 0.0687, 0.8838, 0.8054], ["O", 0.1482, 0.9709, 0.6783], ["O", 0.6179, 0.2357, 0.7698], ["Ga", 0.9644, 0.5385, 0.7085], ["Ga", 0.864, 0.6509, 0.8905], ["O", 0.4295, 0.8696, 0.8356], ["O", 0.3084, 0.2784, 0.679], ["Sn", 0.2426, 0.8702, 0.8153], ["O", 0.5726, 0.4424, 0.8202], ["O", 0.8949, 0.4047, 0.6797], ["O", 0.6213, 0.7288, 0.8547], ["O", 0.1693, 0.3331, 0.6323], ["O", 0.96, 0.8989, 0.9112], ["O", 0.7827, 0.1694, 0.7196], ["O", 0.6597, 0.8499, 0.633], ["O", 0.3265, 0.8141, 0.9159], ["O", 0.2207, 0.8948, 0.7333], ["O", 0.652, 0.3265, 0.6328], ["Sn", 0.5143, 0.8261, 0.937], ["Ga", 0.6674, 0.6479, 0.9468], ["Ga", 0.5893, 0.3839, 0.8557], ["O", 0.938, 0.787, 0.8619], ["Ga", 0.996, 0.8049, 0.6564], ["O", 0.9866, 0.1811, 0.9106], ["O", 0.7933, 0.449, 0.7283], ["O", 0.8071, 0.1816, 0.8642], ["Ga", 0.7682, 0.2884, 0.7462], ["O", 0.3507, 0.3392, 0.9212], ["O", 0.1178, 0.0854, 0.8659], ["O", 0.1023, 0.6702, 0.8071]]}, "structure_after_r2scan": {"lattice_angstrom": [[9.567, 5.524, 0.0], [-9.567, 5.524, 0.0], [0.0, 0.0, 47.125]], "sites_fractional": [["Ga", 0.9994, 0.496, 0.5933], ["Ga", 0.1667, 0.8312, 0.5967], ["Ga", 0.002, 0.9994, 0.5948], ["Ga", 0.1676, 0.3319, 0.5936], ["Ga", 0.3367, 0.6658, 0.5959], ["Ga", 0.3344, 0.1634, 0.596], ["Ga", 0.4977, 0.4932, 0.5966], ["Ga", 0.6657, 0.8322, 0.595], ["Ga", 0.4976, 0.9933, 0.5961], ["Ga", 0.6646, 0.329, 0.5945], ["Ga", 0.8367, 0.6621, 0.5958], ["Ga", 0.8346, 0.1656, 0.5955], ["N", 0.1687, 0.6661, 0.5827], ["N", 0.3328, 0.9973, 0.5822], ["N", 0.1694, 0.1647, 0.5819], ["N", 0.3354, 0.4992, 0.5816], ["N", 0.5, 0.8308, 0.5811], ["N", 0.4979, 0.3291, 0.5816], ["N", 0.6672, 0.6628, 0.5837], ["N", 0.8348, 0.9984, 0.5818], ["N", 0.6652, 0.1612, 0.5826], ["N", 0.8316, 0.4959, 0.5809], ["N", 0.0005, 0.8313, 0.5822], ["N", 0.0002, 0.3293, 0.5806], ["Ga", 0.1677, 0.6673, 0.5407], ["Ga", 0.3333, 0.9997, 0.5407], ["Ga", 0.1675, 0.1664, 0.5403], ["Ga", 0.3341, 0.5005, 0.5404], ["Ga", 0.4998, 0.8332, 0.5402], ["Ga", 0.4993, 0.3328, 0.5404], ["Ga", 0.6667, 0.6658, 0.5412], ["Ga", 0.8336, 0.0, 0.5404], ["Ga", 0.6663, 0.1655, 0.5407], ["Ga", 0.8328, 0.4996, 0.5399], ["Ga", 0.0002, 0.8329, 0.5406], ["Ga", 0.9998, 0.3325, 0.5397], ["N", 0.0, 0.5, 0.5267], ["N", 0.1667, 0.8333, 0.5267], ["N", 0.0, 0.0, 0.5267], ["N", 0.1667, 0.3333, 0.5267], ["N", 0.3333, 0.6667, 0.5267], ["N", 0.3333, 0.1667, 0.5267], ["N", 0.5, 0.5, 0.5267], ["N", 0.6667, 0.8333, 0.5267], ["N", 0.5, 0.0, 0.5267], ["N", 0.6667, 0.3333, 0.5267], ["N", 0.8333, 0.6667, 0.5267], ["N", 0.8333, 0.1667, 0.5267], ["Ga", 0.0, 0.5, 0.4852], ["Ga", 0.1667, 0.8333, 0.4852], ["Ga", 0.0, 0.0, 0.4852], ["Ga", 0.1667, 0.3333, 0.4852], ["Ga", 0.3333, 0.6667, 0.4852], ["Ga", 0.3333, 0.1667, 0.4852], ["Ga", 0.5, 0.5, 0.4852], ["Ga", 0.6667, 0.8333, 0.4852], ["Ga", 0.5, 0.0, 0.4852], ["Ga", 0.6667, 0.3333, 0.4852], ["Ga", 0.8333, 0.6667, 0.4852], ["Ga", 0.8333, 0.1667, 0.4852], ["N", 0.1667, 0.6667, 0.4716], ["N", 0.3333, 1.0, 0.4716], ["N", 0.1667, 0.1667, 0.4716], ["N", 0.3333, 0.5, 0.4716], ["N", 0.5, 0.8333, 0.4716], ["N", 0.5, 0.3333, 0.4716], ["N", 0.6667, 0.6667, 0.4716], ["N", 0.8333, 1.0, 0.4716], ["N", 0.6667, 0.1667, 0.4716], ["N", 0.8333, 0.5, 0.4716], ["N", 0.0, 0.8333, 0.4716], ["N", 1.0, 0.3333, 0.4716], ["Ga", 0.1667, 0.6667, 0.43], ["Ga", 0.3333, 1.0, 0.43], ["Ga", 0.1667, 0.1667, 0.43], ["Ga", 0.3333, 0.5, 0.43], ["Ga", 0.5, 0.8333, 0.43], ["Ga", 0.5, 0.3333, 0.43], ["Ga", 0.6667, 0.6667, 0.43], ["Ga", 0.8333, 1.0, 0.43], ["Ga", 0.6667, 0.1667, 0.43], ["Ga", 0.8333, 0.5, 0.43], ["Ga", 0.0, 0.8333, 0.43], ["Ga", 1.0, 0.3333, 0.43], ["N", 0.0, 0.5, 0.4165], ["N", 0.1667, 0.8333, 0.4165], ["N", 0.0, 0.0, 0.4165], ["N", 0.1667, 0.3333, 0.4165], ["N", 0.3333, 0.6667, 0.4165], ["N", 0.3333, 0.1667, 0.4165], ["N", 0.5, 0.5, 0.4165], ["N", 0.6667, 0.8333, 0.4165], ["N", 0.5, 0.0, 0.4165], ["N", 0.6667, 0.3333, 0.4165], ["N", 0.8333, 0.6667, 0.4165], ["N", 0.8333, 0.1667, 0.4165], ["Ga", 0.0, 0.5, 0.3749], ["Ga", 0.1667, 0.8333, 0.3749], ["Ga", 0.0, 0.0, 0.3749], ["Ga", 0.1667, 0.3333, 0.3749], ["Ga", 0.3333, 0.6667, 0.3749], ["Ga", 0.3333, 0.1667, 0.3749], ["Ga", 0.5, 0.5, 0.3749], ["Ga", 0.6667, 0.8333, 0.3749], ["Ga", 0.5, 0.0, 0.3749], ["Ga", 0.6667, 0.3333, 0.3749], ["Ga", 0.8333, 0.6667, 0.3749], ["Ga", 0.8333, 0.1667, 0.3749], ["N", 0.1667, 0.6667, 0.3614], ["N", 0.3333, 1.0, 0.3614], ["N", 0.1667, 0.1667, 0.3614], ["N", 0.3333, 0.5, 0.3614], ["N", 0.5, 0.8333, 0.3614], ["N", 0.5, 0.3333, 0.3614], ["N", 0.6667, 0.6667, 0.3614], ["N", 0.8333, 1.0, 0.3614], ["N", 0.6667, 0.1667, 0.3614], ["N", 0.8333, 0.5, 0.3614], ["N", 0.0, 0.8333, 0.3614], ["N", 1.0, 0.3333, 0.3614], ["H", 0.3333, 1.0, 0.3397], ["H", 0.1667, 0.1667, 0.3397], ["H", 0.3333, 0.5, 0.3397], ["H", 0.5, 0.8333, 0.3397], ["H", 0.6667, 0.6667, 0.3397], ["H", 0.6667, 0.1667, 0.3397], ["H", 0.8333, 0.5, 0.3397], ["H", 0.0, 0.8333, 0.3397], ["H", 1.0, 0.3333, 0.3397], ["Ga", 0.0042, 0.5048, 0.9982], ["Ga", 0.1663, 0.8348, 0.0004], ["Ga", 0.9962, 0.0043, 0.9995], ["Ga", 0.1657, 0.3372, 0.9987], ["Ga", 0.3337, 0.6693, 0.9996], ["Ga", 0.3328, 0.1656, 0.0003], ["Ga", 0.5007, 0.5014, 0.0022], ["Ga", 0.6655, 0.8333, 0.0022], ["Ga", 0.497, 0.0036, 0.9971], ["Ga", 0.6667, 0.341, 0.0014], ["Ga", 0.8372, 0.6706, 0.0014], ["Ga", 0.8311, 0.1757, 0.9982], ["N", 0.1683, 0.6691, 0.0136], ["N", 0.3331, 0.9987, 0.0136], ["N", 0.1656, 0.17, 0.0125], ["N", 0.3334, 0.5025, 0.0133], ["N", 0.4991, 0.8383, 0.013], ["N", 0.4983, 0.3352, 0.015], ["N", 0.6687, 0.6675, 0.0149], ["N", 0.8302, 0.0069, 0.0128], ["N", 0.6627, 0.1691, 0.0124], ["N", 0.8389, 0.5047, 0.0137], ["N", 0.0017, 0.8398, 0.0139], ["N", 0.9997, 0.3363, 0.013], ["Ga", 0.1666, 0.6666, 0.0548], ["Ga", 0.3339, 0.9995, 0.0548], ["Ga", 0.1667, 0.1675, 0.0544], ["Ga", 0.3327, 0.5001, 0.0549], ["Ga", 0.499, 0.8344, 0.0546], ["Ga", 0.4997, 0.3332, 0.0556], ["Ga", 0.6671, 0.6664, 0.0558], ["Ga", 0.8334, 0.0019, 0.0546], ["Ga", 0.6657, 0.166, 0.0543], ["Ga", 0.8349, 0.5008, 0.055], ["Ga", 0.0007, 0.8346, 0.0551], ["Ga", 0.9999, 0.3338, 0.0544], ["N", 0.0, 0.5, 0.0687], ["N", 0.1667, 0.8333, 0.0687], ["N", 0.0, 0.0, 0.0687], ["N", 0.1667, 0.3333, 0.0687], ["N", 0.3333, 0.6667, 0.0687], ["N", 0.3333, 0.1667, 0.0687], ["N", 0.5, 0.5, 0.0687], ["N", 0.6667, 0.8333, 0.0687], ["N", 0.5, 0.0, 0.0687], ["N", 0.6667, 0.3333, 0.0687], ["N", 0.8333, 0.6667, 0.0687], ["N", 0.8333, 0.1667, 0.0687], ["Ga", 0.0, 0.5, 0.1102], ["Ga", 0.1667, 0.8333, 0.1102], ["Ga", 0.0, 0.0, 0.1102], ["Ga", 0.1667, 0.3333, 0.1102], ["Ga", 0.3333, 0.6667, 0.1102], ["Ga", 0.3333, 0.1667, 0.1102], ["Ga", 0.5, 0.5, 0.1102], ["Ga", 0.6667, 0.8333, 0.1102], ["Ga", 0.5, 0.0, 0.1102], ["Ga", 0.6667, 0.3333, 0.1102], ["Ga", 0.8333, 0.6667, 0.1102], ["Ga", 0.8333, 0.1667, 0.1102], ["N", 0.1667, 0.6667, 0.1238], ["N", 0.3333, 1.0, 0.1238], ["N", 0.1667, 0.1667, 0.1238], ["N", 0.3333, 0.5, 0.1238], ["N", 0.5, 0.8333, 0.1238], ["N", 0.5, 0.3333, 0.1238], ["N", 0.6667, 0.6667, 0.1238], ["N", 0.8333, 1.0, 0.1238], ["N", 0.6667, 0.1667, 0.1238], ["N", 0.8333, 0.5, 0.1238], ["N", 0.0, 0.8333, 0.1238], ["N", 1.0, 0.3333, 0.1238], ["Ga", 0.1667, 0.6667, 0.1653], ["Ga", 0.3333, 1.0, 0.1653], ["Ga", 0.1667, 0.1667, 0.1653], ["Ga", 0.3333, 0.5, 0.1653], ["Ga", 0.5, 0.8333, 0.1653], ["Ga", 0.5, 0.3333, 0.1653], ["Ga", 0.6667, 0.6667, 0.1653], ["Ga", 0.8333, 1.0, 0.1653], ["Ga", 0.6667, 0.1667, 0.1653], ["Ga", 0.8333, 0.5, 0.1653], ["Ga", 0.0, 0.8333, 0.1653], ["Ga", 1.0, 0.3333, 0.1653], ["N", 0.0, 0.5, 0.1789], ["N", 0.1667, 0.8333, 0.1789], ["N", 0.0, 0.0, 0.1789], ["N", 0.1667, 0.3333, 0.1789], ["N", 0.3333, 0.6667, 0.1789], ["N", 0.3333, 0.1667, 0.1789], ["N", 0.5, 0.5, 0.1789], ["N", 0.6667, 0.8333, 0.1789], ["N", 0.5, 0.0, 0.1789], ["N", 0.6667, 0.3333, 0.1789], ["N", 0.8333, 0.6667, 0.1789], ["N", 0.8333, 0.1667, 0.1789], ["Ga", 0.0, 0.5, 0.2204], ["Ga", 0.1667, 0.8333, 0.2204], ["Ga", 0.0, 0.0, 0.2204], ["Ga", 0.1667, 0.3333, 0.2204], ["Ga", 0.3333, 0.6667, 0.2204], ["Ga", 0.3333, 0.1667, 0.2204], ["Ga", 0.5, 0.5, 0.2204], ["Ga", 0.6667, 0.8333, 0.2204], ["Ga", 0.5, 0.0, 0.2204], ["Ga", 0.6667, 0.3333, 0.2204], ["Ga", 0.8333, 0.6667, 0.2204], ["Ga", 0.8333, 0.1667, 0.2204], ["N", 0.1667, 0.6667, 0.234], ["N", 0.3333, 1.0, 0.234], ["N", 0.1667, 0.1667, 0.234], ["N", 0.3333, 0.5, 0.234], ["N", 0.5, 0.8333, 0.234], ["N", 0.5, 0.3333, 0.234], ["N", 0.6667, 0.6667, 0.234], ["N", 0.8333, 1.0, 0.234], ["N", 0.6667, 0.1667, 0.234], ["N", 0.8333, 0.5, 0.234], ["N", 0.0, 0.8333, 0.234], ["N", 1.0, 0.3333, 0.234], ["H", 0.3333, 1.0, 0.2557], ["H", 0.1667, 0.1667, 0.2557], ["H", 0.3333, 0.5, 0.2557], ["H", 0.5, 0.8333, 0.2557], ["H", 0.6667, 0.6667, 0.2557], ["H", 0.6667, 0.1667, 0.2557], ["H", 0.8333, 0.5, 0.2557], ["H", 0.0, 0.8333, 0.2557], ["H", 1.0, 0.3333, 0.2557], ["O", 0.871, 0.3675, 0.9132], ["Ga", 0.8147, 0.4749, 0.6518], ["O", 0.0034, 0.3144, 0.8217], ["Ga", 0.7506, 0.5941, 0.7424], ["O", 0.4943, 0.6861, 0.8013], ["Ga", 0.0027, 0.8359, 0.944], ["O", 0.0046, 0.1674, 0.6762], ["Ga", 0.3416, 0.501, 0.6533], ["O", 0.0284, 0.7148, 0.913], ["O", 0.6348, 0.7879, 0.9643], ["O", 0.7701, 0.4881, 0.8752], ["Ga", 0.4867, 0.7498, 0.8378], ["Ga", 0.8851, 0.0106, 0.9274], ["O", 0.3351, 0.1562, 0.6368], ["Ga", 0.1614, 0.1475, 0.6593], ["Ga", 0.1518, 0.6735, 0.9371], ["Ga", 0.725, 0.2797, 0.9382], ["O", 0.6541, 0.0682, 0.8068], ["O", 0.6676, 0.3714, 0.9631], ["Ga", 0.9183, 0.1149, 0.7349], ["O", 0.504, 0.0144, 0.8846], ["O", 0.1697, 0.5137, 0.9156], ["Sn", 0.8277, 0.998, 0.6583], ["O", 0.1625, 0.8454, 0.6362], ["Ga", 0.9583, 0.7092, 0.7923], ["Ga", 0.358, 0.69, 0.7772], ["O", 0.5039, 0.1561, 0.6804], ["Ga", 0.3522, 0.8564, 0.727], ["Ga", 0.3467, 0.8397, 0.8761], ["O", 0.7086, 0.6464, 0.9094], ["O", 0.0293, 0.5035, 0.8578], ["O", 0.6542, 0.9696, 0.6808], ["Ga", 0.0273, 0.4946, 0.8153], ["O", 0.9175, 0.3208, 0.7697], ["O", 0.1973, 0.4608, 0.6803], ["Sn", 0.3088, 0.2506, 0.8841], ["O", 0.5554, 0.2315, 0.9198], ["O", 0.8527, 0.1696, 0.6349], ["O", 0.4741, 0.4523, 0.8735], ["O", 0.1986, 0.5255, 0.7852], ["Ga", 0.3173, 0.4924, 0.9373], ["O", 0.4176, 0.0827, 0.8098], ["Ga", 0.4844, 0.6358, 0.72], ["O", 0.7009, 0.9399, 0.9177], ["O", 0.5157, 0.0232, 0.7368], ["O", 0.8604, 0.04, 0.7696], ["O", 0.0087, 0.0052, 0.6347], ["Sn", 0.8594, 0.1503, 0.8014], ["Ga", 0.4159, 0.0427, 0.9203], ["Ga", 0.5041, 0.322, 0.6588], ["O", 0.6664, 0.4851, 0.6751], ["O", 0.1637, 0.3609, 0.9596], ["Sn", 0.9882, 0.1817, 0.8661], ["O", 0.3726, 0.8571, 0.6861], ["Ga", 0.6763, 0.3944, 0.7989], ["O", 0.3636, 0.6628, 0.6348], ["Sn", 0.5521, 0.1058, 0.8448], ["O", 0.3354, 0.6696, 0.9598], ["Ga", 0.0962, 0.4335, 0.754], ["O", 0.9323, 0.7328, 0.7526], ["O", 0.8714, 0.511, 0.7989], ["O", 0.8121, 0.7457, 0.8062], ["Sn", 0.0476, 0.8784, 0.7217], ["O", 0.6388, 0.5207, 0.7723], ["O", 0.8356, 0.2178, 0.9591], ["O", 0.4692, 0.4586, 0.6356], ["O", 0.6867, 0.3052, 0.8354], ["Ga", 0.4976, 0.826, 0.6573], ["O", 0.9576, 0.9886, 0.7182], ["O", 0.11, 0.5704, 0.7302], ["O", 0.0875, 0.2842, 0.7329], ["O", 0.8723, 0.6532, 0.6346], ["Ga", 0.1809, 0.509, 0.8762], ["O", 0.508, 0.4973, 0.9619], ["O", 0.8372, 0.6903, 0.9621], ["O", 0.5035, 0.9939, 0.9563], ["Ga", 0.5633, 0.632, 0.8864], ["O", 0.4188, 0.736, 0.7392], ["Sn", 0.013, 0.344, 0.6576], ["O", 0.146, 0.8183, 0.9612], ["Sn", 0.3331, 0.9871, 0.6612], ["O", 0.3629, 0.86, 0.7811], ["Ga", 0.624, 0.622, 0.8028], ["O", 0.6701, 0.6702, 0.7196], ["Ga", 0.6112, 0.088, 0.7021], ["Ga", 0.2355, 0.3555, 0.7078], ["Ga", 0.5185, 0.0545, 0.7786], ["Ga", 0.4809, 0.3192, 0.9451], ["O", 0.9832, 0.7145, 0.6929], ["Ga", 0.9308, 0.8885, 0.83], ["Ga", 0.0073, 0.3488, 0.9366], ["O", 0.3686, 0.4644, 0.7323], ["O", 0.5017, 0.656, 0.679], ["Ga", 0.6775, 0.6551, 0.6798], ["O", 0.2651, 0.056, 0.9065], ["O", 0.8329, 0.822, 0.6701], ["O", 0.9017, 0.0386, 0.8328], ["O", 0.3632, 0.1587, 0.9632], ["O", 0.4478, 0.2147, 0.862], ["O", 0.9719, 0.9837, 0.961], ["O", 0.1848, 0.3484, 0.8695], ["Ga", 0.1077, 0.933, 0.8838], ["O", 0.4618, 0.9552, 0.6345], ["O", 0.2191, 0.8804, 0.8596], ["Ga", 0.8514, 0.3746, 0.8734], ["O", 0.0266, 0.5153, 0.9593], ["O", 0.338, 0.6683, 0.8652], ["O", 0.9737, 0.4671, 0.6313], ["O", 0.4695, 0.6472, 0.9174], ["O", 0.0788, 0.9031, 0.8062], ["O", 0.1525, 0.9847, 0.679], ["O", 0.6274, 0.2532, 0.7713], ["Ga", 0.9692, 0.5511, 0.7087], ["Ga", 0.8689, 0.6657, 0.8909], ["O", 0.4369, 0.8856, 0.8368], ["O", 0.3127, 0.2929, 0.6795], ["Sn", 0.2517, 0.889, 0.8163], ["O", 0.5836, 0.4619, 0.8217], ["O", 0.8976, 0.4149, 0.6803], ["O", 0.6261, 0.7405, 0.8548], ["O", 0.1709, 0.3365, 0.633], ["O", 0.9623, 0.9056, 0.9114], ["O", 0.7876, 0.1834, 0.7205], ["O", 0.6621, 0.8595, 0.6335], ["O", 0.3289, 0.8232, 0.9167], ["O", 0.2248, 0.9087, 0.7348], ["O", 0.6551, 0.3361, 0.6334], ["Sn", 0.5154, 0.833, 0.9373], ["Ga", 0.6685, 0.6557, 0.9469], ["Ga", 0.5942, 0.398, 0.857], ["O", 0.945, 0.8, 0.8621], ["Ga", 0.9982, 0.8162, 0.6567], ["O", 0.9874, 0.1873, 0.9112], ["O", 0.8004, 0.4653, 0.7294], ["O", 0.8127, 0.1953, 0.8645], ["Ga", 0.7752, 0.3044, 0.747], ["O", 0.3504, 0.3461, 0.9222], ["O", 0.1228, 0.0975, 0.8668], ["O", 0.1125, 0.6891, 0.8081]]}, "definitions": "The barrier for holes is the channel's valence edge less the insulator's, and that for electrons is the insulator's conduction edge less the channel's. By our own rule, the glass's valence edge passes over one filled level for every 20 anions, which in oxides usually puts it 0.2 to 0.7 eV under the highest, and with nitrogen can put it further. Its conduction edge passes over up to as many empty levels that are spread over fewer than ten atoms.", "run_times": ["r²SCAN and HSE06 on the channel's crystal (4 atoms): 11 s on 16 vCPUs (Intel Xeon).", "melt, quench and vibrations of the glass with PET-MAD, 6 runs (117 atoms): 2,495 to 3,438 s each on 4 vCPUs (AMD EPYC).", "r²SCAN relaxation of the glass in the DFT code, 6 runs (117 atoms): 201 to 480 s each on 16 vCPUs (AMD EPYC, Intel Xeon).", "levels of the glass in the DFT code, once with HSE06 and twice with dielectric-dependent PBE0, 6 runs (117 atoms): 393 to 730 s each on 16 vCPUs (AMD EPYC, Intel Xeon).", "melt and quench of the insulator on the channel with PET-MAD, 10 runs (307 atoms): 1,195 to 2,405 s each on 16 vCPUs (AMD EPYC, Intel Xeon).", "r²SCAN relaxation of the stack in the DFT code, 10 runs (397 atoms): 407 to 782 s each on 16 vCPUs (AMD EPYC, Intel Xeon)."]}